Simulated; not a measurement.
{"formula": "YPdTeO6", "space_group": "P-31c", "property": "lattice thermal conductivity", "of": {"temperature_K": 300}, "method": {"name": "harmonic phonons by finite displacements in r²SCAN", "program": "Our DFT code for the forces and phonopy 4.13 for the interpolation, with our own scripts for the force constants and sums", "known_error": "In our tests of r²SCAN, 11 of 136 crystals with a measured structure had an imaginary mode, and in 7 crystals whose lowest mode was at 20i to 73i cm⁻¹, VASP's lay within 9 cm⁻¹ of it."}, "notes": ["Its magnetic state has less symmetry than its space group, as has any distortion that comes with it, which can split modes, and where it makes two kinds of one named point, the softer is listed.", "The values leave out spin–orbit coupling.", "The remaining notes are on the crystal's structure and ground state.", "r²SCAN can choose the wrong magnetic order, or give one to a crystal that really has none."], "caution": "Some of these results are doubtful; see the notes after them.", "structure": {"cell": {"a": 5.25, "c": 9.664}, "sites": [["Y", "2b", 0, 0, 0], ["Pd", "2c", "1/3", "2/3", 0.25], ["Te", "2d", "2/3", "1/3", 0.25], ["O", "12i", 0.024, 0.3674, 0.6377]], "relaxed_in": "r²SCAN", "starting_structure": "a calculated one from the Alexandria database"}, "values": {"conductivity_W_per_m_K": null}, "ground_state": {"method": "r²SCAN", "program": "our DFT code", "energy_above_hull_meV_per_atom": 16, "magnetic_order": "antiferromagnetic"}, "notes_on_the_results": {"notes": ["No conductivity was calculated, since the Boltzmann equation needs every phonon to be real.", "There are imaginary modes at 6 of the 6 wavevectors that were calculated. The lowest calculated mode is 212i cm⁻¹ at Γ. It has 96% of its kinetic energy on O. O moves furthest. So the crystal would distort at 0 K, unless zero-point motion prevents it. Heat can make such a structure stable, which harmonic phonons can't show.", "The remaining notes are on the crystal's structure and ground state.", "A distortion to a lower symmetry strains the crystal by up to 1.9% and shifts atoms by up to 0.07 Å, which is averaged out in the structure that is given.", "Without a U, the gap in r²SCAN of a compound with moments on an open d shell can be several times too narrow."]}, "run_times": {"this_property": ["Our DFT code, r²SCAN single point, 134 runs (spin-polarised): from 37 s to 2.7 min (both of those: 18 atoms, 256 k-points) on 16 vCPUs (AMD EPYC), summing to 3.6 h.", "Our DFT code, PBEsol+U single point, 4 runs (18 atoms, spin-polarised): from 11 s (24 k-points, light settings) to 20 s (48 k-points) on 4 vCPUs (AMD EPYC), summing to 62 s.", "Our DFT code, PBEsol+U single point (18 atoms, 192 k-points, spin-polarised): 22 s on 16 vCPUs (AMD EPYC).", "Our DFT code, PBEsol+U search for the lowest filling of the orbitals, 2 runs (18 atoms, 12 k-points, spin-polarised, light settings): 9 to 20 s each on 4 vCPUs (AMD EPYC).", "Our DFT code, PBEsol+U relaxation, 2 runs (18 atoms, spin-polarised): 24 s (160 k-points, 2 steps) and 47 s (108 k-points, 11 steps) on 16 vCPUs (AMD EPYC).", "Our DFT code, PBEsol+U single point with band energies, 2 runs (18 atoms, 160 k-points, spin-polarised): 30 s (bands at 49 k-points) and 48 s (bands at 181 k-points) on 16 vCPUs (AMD EPYC).", "Our DFT code, PBEsol+U DFPT permittivity and Born charges with their ground state (18 atoms, 96 k-points, further k-points of its own for the field's response, spin-polarised): 64 s on 16 vCPUs (AMD EPYC).", "phonopy, phonon spectrum and thermal properties from given force constants (18 atoms): 8 s on 4 vCPUs (AMD EPYC).", "phonopy, phonon density of states from given force constants (18 atoms): 4 s on 4 vCPUs (AMD EPYC).", "Together these used 58 vCPU-hours."]}}